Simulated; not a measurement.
{"formula": "PbB4O7", "space_group": "Pmn2_1", "property": "point defect", "of": {"defect": "Si on B's site", "site": ["B", "4b", 0.1221, 0.6741, 0.4926]}, "method": {"name": "HSE06 supercell at one k-point, with the atoms held where r²SCAN left them after a search in PBEsol, and corrected for its size", "program": "VASP 6.6.1, with our DFT code for the band gap and the permittivities, and pydefect 0.10.1 for the correction"}, "notes": ["Only the nearest neighbours are listed, so longer bonds may be left out.", "In such a compound of Pb, HSE06's gap may be too wide as well as too narrow, and the levels' depths err with it.", "The remaining notes are on the crystal's structure and ground state.", "The gap in r²SCAN is typically 20 to 30% too narrow, by our tests.", "With spin–orbit coupling a gap in r²SCAN is usually too narrow, so it needn't be nearer the real one than the gap without."], "caution": "Some of these results are doubtful; see the notes after them.", "structure": {"cell": {"a": 10.858, "b": 4.46, "c": 4.249}, "sites": [["Pb", "2a", 0, 0.1962, 0], ["B", "4b", 0.1221, 0.6741, 0.4926], ["B", "4b", 0.2485, 0.8233, 0.9653], ["O", "2a", 0, 0.7641, 0.3852], ["O", "4b", 0.1367, 0.7304, 0.8245], ["O", "4b", 0.1446, 0.3609, 0.419], ["O", "4b", 0.2194, 0.872, 0.3197]], "relaxed_in": "r²SCAN", "starting_structure": "a measured one from the Crystallography Open Database"}, "values": {"host_band_gap_eV": 5.63, "stable_charges": [1, 0], "further_charges_may_be_stable": true, "transition_levels": [{"charges": "+1/0", "above_valence_band_eV": null, "below_conduction_band_eV": null}]}, "ground_state": {"method": "r²SCAN", "program": "our DFT code", "energy_above_hull_meV_per_atom": 0, "magnetic_order": "none"}, "notes_on_the_results": {"notes": ["Charges from +1 to −1 were calculated, in a supercell of 120 atoms whose images lie 9.6 Å apart. There, at one mean-value k-point, away from Γ, VASP relaxed ten defect structures with PBEsol, and then, with r²SCAN, the best at each charge that the defect held. A relaxation stops, often at its first step in the second functional, once it is predicted to gain under 4 meV more in the first or 8 meV in the second, and that gain is counted. One that runs out of steps may have up to 50 meV left. The size correction (after Kumagai and Oba) uses a static permittivity of 12 to 22 by axis. Of two sites it is on the one that is lowest at a charge of +1, by 0.29 eV in PBEsol. Its other charges were started only there, and on another site its levels may differ.", "VASP then ran HSE06 on two of the defect's structures and on the perfect cell, with the atoms held. Those are the states that were stable in r²SCAN or might become so, and the hybrid hasn't tested any other charge. The valence-band top is the perfect cell's highest level, moved by r²SCAN's step from its k-point to the true top, and the gap of 5.6 eV is HSE06's by our DFT code. These values leave out spin–orbit coupling, which narrows the ground state's gap by 0.58 eV.", "As the Fermi level rises through the gap, the defect's charge goes from +1 to 0. (+1/0) isn't settled: at a charge of 0, the study in r²SCAN, with self-interaction taken out, traps its electron, and the hybrid binds it less than that study does, and by under 0.6 eV if at all, on a structure from that study. It isn't known whether the defect can turn negative.", "Counting from the valence-band top, the study from r²SCAN's energies, in the same gap, has (+1/0) at 4.98 eV. That study's energy at a charge of 0 isn't plain r²SCAN's, whose self-interaction tends to spread a carrier. The trapped electron's energy is taken from its orbital, as calculated in the same structure without that carrier. Not all of that study's levels are settled.", "At a charge of +1, it has 4 O at 1.59 to 1.65 Å, where B had 4 O at 1.44 to 1.56 Å.", "With self-interaction taken out, the study in r²SCAN traps an electron 0.65 eV from the conduction-band bottom, at a charge of 0. Methods can differ by half an eV or more on such a carrier, even on one structure.", "These further numbers aren't settled. A state at a charge of 0 isn't counted, since a carrier is bound less than in r²SCAN with its self-interaction taken out. If it is counted, then by HSE06's own states, at +1 and 0, (+1/0) lies 0.09 eV below the conduction-band bottom.", "No starting structure put a second electron into the first one's distortion, so a state with two may lie lower than any here, which would deepen its level or add one."], "on_the_method": {"known_error": "Twenty donors' levels were 0.13 eV from measured ones on average, but the eight deeper than 0.1 eV were 0.3 off and the worst 1.2."}}, "run_times": {"this_property": ["Our DFT code, r²SCAN single point (24 atoms, 60 k-points): 11 s on 4 vCPUs (AMD EPYC).", "Our DFT code, HSE06 single point with band energies (24 atoms, 36 k-points, bands at 3 k-points): 42 s on 16 vCPUs (AMD EPYC).", "Our DFT code, r²SCAN single point with band energies (24 atoms, 147 k-points, bands at 4 k-points): 23 s on 4 vCPUs (Intel Xeon).", "Our DFT code, r²SCAN DFPT Γ-point phonons, permittivity and Born charges with their ground state (24 atoms, 60 k-points, further k-points of its own for the field's response): 50 s on 16 vCPUs (AMD EPYC).", "pydefect, finite-size charge corrections, 15 runs: 1 to 3 s each on 4 vCPUs (AMD EPYC), summing to 27 s.", "Its runs, timed or not, include those on the perfect crystal, and the semilocal search for the defect's structures."]}}